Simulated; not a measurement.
{"formula": "TiCoSb", "space_group": "F-43m", "property": "dielectric response", "method": {"name": "r²SCAN perturbation theory, at 0 K", "program": "dft", "known_error": "In our tests against measurements, in r²SCAN, electronic permittivities over 5, in transition metals' compounds, were typically 16% too high (12 crystals), and static ones from 20 to 40 were 16% off (20, mostly measured at room temperature)."}, "notes": ["In our tests on crystals that have gaps under 1.5 eV and no Pb or Bi, the electronic permittivity was up to 40% off.", "The indices and the reflectance, at normal incidence, hold well below the gap and above the vibrations, and the polarisability is by Clausius and Mossotti's relation.", "The listed frequencies are harmonic, at Γ and transverse, with each degenerate set given once. Stability away from Γ wasn't calculated.", "The static permittivity is for a cell that keeps its shape, so it leaves out any part from a piezoelectric strain.", "The values leave out spin–orbit coupling.", "The remaining notes are on the crystal's structure and ground state.", "The gap in r²SCAN is typically 20 to 30% too narrow, by our tests."], "caution": "Some of these results are doubtful; see the notes after them.", "structure": {"cell": {"a": 5.853}, "sites": [["Ti", "4a", 0, 0, 0], ["Co", "4c", 0.25, 0.25, 0.25], ["Sb", "4b", 0.5, 0.5, 0.5]], "relaxed_in": "r²SCAN", "starting_structure": "a calculated one from the Materials Project"}, "values": {"static_permittivity": 29.4, "electronic_permittivity": 18.4, "ionic_permittivity": 11.0, "refractive_index": 4.29, "principal_refractive_indices": [4.294, 4.294, 4.294], "birefringence": 0.0, "reflectance_below_the_gap": 0.387, "electronic_polarisability_Å3_per_formula_unit": 10.2, "static_permittivity_tensor": [[29.4, 0, 0], [0, 29.4, 0], [0, 0, 29.4]], "electronic_permittivity_tensor": [[18.4, 0, 0], [0, 18.4, 0], [0, 0, 18.4]], "born_charges_e": [{"site": "Ti", "mean": 3.22}, {"site": "Co", "mean": -5.42}, {"site": "Sb", "mean": 2.2}], "infrared_active_frequencies_cm-1": [237, 261], "permittivity_that_each_adds": [0.41, 10.5], "other_optical_frequencies_cm-1": [], "highest_polar_longitudinal_frequency_cm-1": 329}, "measured": ["Measured: highest zone-centre phonon 264 cm⁻¹ (half-Heusler, 300 K, Raman spectroscopy)."], "ground_state": {"method": "r²SCAN", "program": "dft", "energy_above_hull_meV_per_atom": 0, "magnetic_order": "none"}, "notes_on_the_results": {"notes": ["The k-mesh may be coarse for the vibrations. It wasn't refined further, since a small error in their forces would change the static permittivity by under 4%.", "Of the 11.0 that the ions add to the mean permittivity, 10.5 comes from the vibration at 261 cm⁻¹ (kinetic energy 56% Co and 43% Ti). The lowest vibration that adds 0.1 or more is at 237 cm⁻¹ (45% Sb, 36% Ti and 18% Co), and adds 0.41. The polar vibrations' mean frequency, weighted by what each adds and taken over inverse squares, is 260 cm⁻¹.", "The lowest optical vibration's kinetic energy is 45% Sb, 36% Ti and 18% Co, and the highest one's 56% Co and 43% Ti."]}, "run_times": {"this_property": ["r²SCAN DFPT Γ-point phonons, permittivity and Born charges with their ground state (3 atoms, 7×7×7 k-mesh, 7×7×7 k-mesh for the density and further k-points of its own for the field's response): 8 s on 4 vCPUs (AMD EPYC)."]}}